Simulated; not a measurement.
{"formula": "Mg2CuZn2", "space_group": "Pmmn", "property": "relaxed structure and formation energy", "method": {"name": "r²SCAN", "program": "dft", "known_error": "On alloys and other crystals with few anions or none in our tests, it missed measured formation enthalpies by 0.05 eV per atom and volumes by 1.5% on average. Its competing phases and elements may have used any of our builds. Put on one zero, their energies agreed within 0.13 meV per atom in nine of ten, but about one magnetic run in fifty ended in another state."}, "notes": ["The hull is built from a list of measured and predicted phases of these elements, in the same method. Most of those were relaxed by a learned potential and then loosely by DFT, which in a few left the potential's cell as it was.", "In our tests the cohesive energies of 22 transition metals missed by 0.4 eV per atom on average, and a compound carries its elements' errors in proportion.", "The states at the Fermi level are averaged over about 0.1 eV.", "A label such as Mg1 counts that element's sites, in the structure's order.", "The formation energy is relative to hcp Mg, fcc Cu and hcp Zn.", "Our list of phases has no other structure of this formula, so none was compared."], "values": {"formation_energy_eV_per_atom": -0.085, "energy_above_hull_meV_per_atom": 96, "cohesive_energy_eV_per_atom": 2.14, "band_gap_eV": 0.0, "states_at_fermi_level_per_eV_per_atom": 0.27, "unenhanced_sommerfeld_coefficient_mJ_per_K2_per_mol_of_atoms": 0.63, "density_g_per_cm3": 5.03, "volume_Å3_per_atom": 16.05, "magnetic_order": "none", "dimensions_of_bonding": 3, "is_polar": false, "nearest_neighbours_Å": {"Cu–Zn": 2.5, "Mg–Cu": 2.67, "Mg–Zn": 2.75}, "neighbours": {"Mg1": "4 Cu at 2.67 Å, 4 Zn (2 at 2.75 and 2 at 2.80 Å) and 4 Mg (2 at 3.09 and 2 at 3.21 Å) [2 more Zn at 3.17 Å]", "Mg2": "5 Zn (1 at 2.86 and 4 at 2.87 Å) and 8 Mg (2 at 3.09, 4 at 3.18 and 2 at 3.21 Å)", "Cu": "6 Zn (2 at 2.50, 2 at 2.59 and 2 at 2.92 Å) and 4 Mg at 2.67 Å", "Zn1": "4 Cu (2 at 2.50 and 2 at 2.92 Å), 4 Zn at 2.65 Å and 2 Mg at 2.80 Å", "Zn2": "2 Cu at 2.59 Å, 7 Mg (2 at 2.75, 1 at 2.86 and 4 at 2.87 Å) and 2 Zn at 3.09 Å"}, "shortest_distances_of_other_pairs_Å": {"Cu–Cu": 3.09}, "lowest_mixture_of_other_formulas": [{"formula": "Mg2CuZn3", "space_group": "R-3m", "share_of_atoms": 0.6, "formation_energy_eV_per_atom": -0.198, "structure_is_from": "Alexandria"}, {"formula": "MgCuZn", "space_group": "Imma", "share_of_atoms": 0.3, "formation_energy_eV_per_atom": -0.208, "structure_is_from": "the Materials Project"}, {"formula": "Mg", "share_of_atoms": 0.1}], "energy_above_that_mixture_meV_per_atom": 96}, "structure": {"origin_choice": 2, "cell": {"a": 3.094, "b": 4.304, "c": 12.049}, "sites": [["Mg", "2a", 0.25, 0.25, 0.1932], ["Mg", "2b", 0.25, 0.75, 0.5731], ["Cu", "2a", 0.25, 0.25, 0.8365], ["Zn", "2b", 0.25, 0.75, 0.0002], ["Zn", "2b", 0.25, 0.75, 0.3357]], "relaxed_in": "r²SCAN", "before_relaxation": {"source": "a calculated one from the Alexandria database", "space_group": "P2_1/m", "cell": {"a": 4.304, "b": 3.307, "c": 11.768, "beta": 90.6}, "sites": [["Mg", "2e", 0.2441, 0.25, 0.1887], ["Mg", "2e", 0.7513, 0.25, 0.5781], ["Cu", "2e", 0.2569, 0.25, 0.8311], ["Zn", "2e", 0.7472, 0.25, 0.3384], ["Zn", "2e", 0.7498, 0.25, 0.0049]]}}, "notes_on_the_results": {"notes": ["DFT reaches this structure both by itself and after a learned potential has taken the relaxation's first steps. No distortion of lower symmetry was looked for, except any that an order of spins or orbitals brings, so the crystal may be unstable against one.", "The crystal's relaxation began in space group P2_1/m with 10 atoms in the primitive cell, and ended within 0.03 Å of the higher symmetry of space group Pmmn.", "No lower state came from starting with parallel spins."]}, "run_times": {"relaxation_and_ground_state": ["The learned potential PET-MAD, first guess at the structure, which DFT may not use (10 atoms): 12 s on 4 vCPUs (AMD EPYC).", "r²SCAN single point, 3 runs (10 atoms): from 16 s (192 k-points, light settings) to 22 s (60 k-points, spin-polarised) on 4 vCPUs (Intel Xeon), summing to 57 s.", "r²SCAN single point, 2 runs (10 atoms, 192 k-points, spin-polarised, light settings): 11 to 13 s each on 16 vCPUs (Intel Xeon).", "r²SCAN relaxation, 3 runs (10 atoms): from 5 s (100 k-points, 5 steps) to 21 s (528 k-points, 6 steps) on 16 vCPUs (Intel Xeon), summing to 47 s.", "r²SCAN single point with band energies (10 atoms, 280 k-points, bands at 360 k-points): 23 s on 16 vCPUs (Intel Xeon).", "Together these used 30 vCPU-minutes."]}}